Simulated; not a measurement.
{"formula": "CsBiZnTe3", "space_group": "Cmcm", "property": "phonon spectrum", "method": {"name": "harmonic phonons by finite displacements in r²SCAN+rVV10", "program": "The DFT code for the forces and phonopy 4.13 for the interpolation, with our own scripts for the force constants and sums", "known_error": "In our tests of r²SCAN on insulators without moments, the highest optical frequency at Γ, without any longitudinal shift, was typically 1.3% from the measured one (91 crystals) and the entropy at 298 K 1.2% (62), with nine in ten within about 6 and 4%, but one soft polar mode was 30% too low."}, "notes": ["The force constants are from frozen waves at 6 distinct wavevectors, on a superlattice that is at least 8 Å across.", "The LO–TO splitting is from Born charges and ε∞ found by perturbation theory with r²SCAN.", "The optical frequencies at Γ are without the shift of the longitudinal modes.", "On a superlattice under 10 Å across the displacements may be off by 5% or more, since it has few of the long waves on which they rest.", "The sums over the modes are given whether or not the crystal survives to each temperature, and leave out anharmonicity and thermal expansion.", "An instability between the calculated wavevectors could be missed, as could a weak one to a uniform strain.", "The Debye temperature is that of a Debye spectrum with the same mean frequency, and can lie far from the usual one, which rests on the sound waves.", "The dispersion's lines are in the reciprocal axes of the conventional cell, and run from Γ up to the wave that doubles the primitive cell. A point with * is interpolated, which is least sure for the lowest branches, and can make a real mode imaginary. At ζ = 0 the longitudinal modes have their shift for that direction. On a superlattice under 10 Å across, a low mode with * can be off by half or more, as one was in our test of HfVGe.", "Wavevectors q are in the reciprocal axes of the conventional cell. After ≡ comes the shortest equivalent one.", "The vibrations are calculated without spin–orbit coupling, which can shift them with such heavy atoms.", "The remaining notes are on the crystal's structure and ground state.", "The ground state's two gaps alone don't show whether spin–orbit coupling has inverted the bands.", "Without spin–orbit coupling, the gap in r²SCAN+rVV10 of a compound of Pb, Bi or Po can be far wider than the real one, as it is in PbTe and Bi₂Te₃.", "With spin–orbit coupling a gap in r²SCAN+rVV10 is usually too narrow, unless the bands are inverted, so it needn't be nearer the real one than the gap without."], "structure": {"cell": {"a": 4.457, "b": 16.581, "c": 11.798}, "sites": [["Cs", "4c", 0, 0.2585, 0.25], ["Bi", "4a", 0, 0, 0], ["Zn", "4c", 0, 0.5453, 0.25], ["Te", "4c", 0, 0.9461, 0.25], ["Te", "8f", 0, 0.3734, 0.5564]], "relaxed_in": "r²SCAN+rVV10", "starting_structure": "a calculated one, made by putting other elements into a structure from the Materials Project or the Crystallography Open Database and relaxing it with the learned potential PET-OMat"}, "values": {"has_imaginary_modes": false, "highest_frequency_cm-1": 188, "optical_frequencies_at_gamma_cm-1": [24, 35, 40, 43, 45, 48, 55, 58, 59, 60, 60, 62, 65, 67, 68, 73, 73, 87, 101, 103, 109, 112, 113, 113, 116, 116, 118, 126, 131, 152, 164, 182, 185], "highest_longitudinal_frequency_at_gamma_cm-1": 188, "frequencies_at_zone_boundary_cm-1": {"q = (1, 0, 0) ≡ (0, 1, 0)": [16, 21, 23, 30, 35, 39, 40, 43, 45, 48, 54, 54, 56, 61, 66, 69, 70, 72, 74, 75, 89, 101, 103, 111, 111, 112, 114, 116, 116, 120, 128, 131, 152, 169, 182, 184], "q = (0, 0, 1/2)": [17, 17, 22, 22, 38, 38, 43, 43, 52, 52, 59, 59, 60, 60, 65, 65, 70, 70, 78, 78, 102, 102, 110, 110, 114, 114, 116, 116, 117, 117, 137, 137, 158, 158, 188, 188], "q = (1, 0, 1/2) ≡ (0, 1, 1/2)": [22, 22, 29, 29, 36, 36, 44, 44, 51, 51, 55, 55, 56, 56, 70, 70, 72, 72, 78, 78, 102, 102, 109, 109, 115, 115, 117, 117, 118, 118, 133, 133, 160, 160, 184, 184], "q = (1/2, 1/2, 0)": [23, 28, 38, 42, 44, 44, 51, 53, 53, 58, 62, 62, 62, 65, 71, 72, 77, 81, 84, 85, 94, 97, 100, 104, 104, 108, 110, 112, 115, 129, 132, 138, 142, 143, 178, 183], "q = (1/2, 1/2, 1/2)": [33, 33, 42, 42, 48, 48, 53, 53, 57, 57, 63, 63, 65, 65, 73, 73, 77, 77, 89, 89, 99, 99, 105, 105, 107, 107, 114, 114, 117, 117, 140, 140, 143, 143, 181, 181]}, "dispersion_cm-1": {"(ζ, 0, 0)": {"ζ = 0": [0, 0, 0, 24, 35, 40, 45, 48, 49, 55, 58, 59, 60, 61, 62, 65, 67, 68, 73, 87, 101, 103, 107, 109, 112, 113, 113, 116, 118, 126, 131, 140, 152, 164, 182, 185], "ζ = 1/2*": [23, 29, 38, 41, 44, 45, 51, 52, 53, 54, 62, 63, 65, 66, 71, 73, 75, 81, 84, 86, 93, 97, 100, 104, 104, 108, 110, 112, 115, 129, 132, 138, 142, 143, 178, 183], "ζ = 1": [16, 21, 23, 30, 35, 39, 40, 43, 45, 48, 54, 54, 56, 61, 66, 69, 70, 72, 74, 75, 89, 101, 103, 111, 111, 112, 114, 116, 116, 120, 128, 131, 152, 169, 182, 184]}, "(0, ζ, 0)": {"ζ = 0": [0, 0, 0, 24, 35, 40, 43, 45, 48, 55, 58, 59, 60, 60, 62, 65, 67, 73, 73, 77, 87, 101, 103, 109, 112, 113, 113, 116, 117, 118, 131, 131, 152, 169, 182, 185], "ζ = 1/2*": [11, 14, 20, 23, 35, 41, 42, 43, 44, 53, 55, 57, 58, 60, 64, 68, 71, 72, 74, 74, 88, 101, 103, 110, 112, 112, 114, 116, 116, 119, 129, 131, 152, 169, 182, 184], "ζ = 1": [16, 21, 23, 30, 35, 39, 40, 43, 45, 48, 54, 54, 56, 61, 66, 69, 70, 72, 74, 75, 89, 101, 103, 111, 111, 112, 114, 116, 116, 120, 128, 131, 152, 169, 182, 184]}, "(0, 0, ζ)": {"ζ = 0": [0, 0, 0, 25, 35, 40, 43, 45, 48, 56, 58, 60, 60, 62, 65, 67, 68, 71, 73, 87, 98, 101, 103, 112, 113, 113, 116, 116, 118, 126, 131, 137, 152, 164, 185, 188], "ζ = 1/4*": [9, 12, 21, 26, 31, 42, 43, 45, 47, 56, 57, 60, 60, 62, 64, 67, 68, 72, 73, 84, 101, 103, 103, 111, 113, 114, 115, 117, 118, 123, 134, 137, 154, 163, 186, 188], "ζ = 1/2": [17, 17, 22, 22, 38, 38, 43, 43, 52, 52, 59, 59, 60, 60, 65, 65, 70, 70, 78, 78, 102, 102, 110, 110, 114, 114, 116, 116, 117, 117, 137, 137, 158, 158, 188, 188]}}, "density_of_states": {"bin_width_cm-1": 10, "percent_of_modes": [0, 1, 3, 6, 10, 11, 10, 10, 4, 6, 9, 11, 2, 4, 4, 2, 1, 1, 5]}, "mean_frequency_cm-1": 87, "mean_frequency_by_element_cm-1": {"Cs": 53, "Bi": 70, "Zn": 124, "Te": 92}, "debye_temperature_of_the_mean_frequency_K": 168, "widest_gap_cm-1": 9, "branch_groups": [{"branches": 34, "range_cm-1": [0, 169], "kinetic_energy_percent": {"Te": 51, "Cs": 18, "Bi": 17, "Zn": 13}}, {"branches": 2, "range_cm-1": [178, 188], "kinetic_energy_percent": {"Zn": 72, "Te": 25}}], "zero_point_energy_meV_per_atom": 16.3, "vibrational_free_energy_meV_per_atom": {"50 K": 14, "100 K": 5, "200 K": -29, "298 K": -75, "600 K": -261, "1000 K": -568}, "vibrational_entropy_J_per_K_mol_atoms": {"50 K": 11.1, "100 K": 24.1, "200 K": 40.1, "298 K": 49.8, "600 K": 67.0, "1000 K": 79.7}, "isochoric_heat_capacity_J_per_K_mol_atoms": {"50 K": 15.3, "100 K": 21.5, "200 K": 24.0, "298 K": 24.5, "600 K": 24.8, "1000 K": 24.9}, "isochoric_specific_heat_at_298_K_J_per_g_K": 0.186, "mean_on_site_force_constant_N_per_m": {"Cs": 24, "Bi": 77, "Zn": 68, "Te": 73}, "rms_displacement_along_one_axis_at_298_K_Å": {"Cs": 0.161, "Bi": 0.128, "Zn": 0.131, "Te": 0.118}, "rms_displacement_along_one_axis_at_0_K_Å": {"Cs": 0.051, "Bi": 0.039, "Zn": 0.052, "Te": 0.042}, "rms_displacement_by_axis_at_298_K_Å": {"Cs": {"a": 0.149, "b": 0.146, "c": 0.185}, "Bi": {"a": 0.114, "b": 0.154, "c": 0.113}, "Zn": {"a": 0.129, "b": 0.144, "c": 0.118}, "Te": {"a": 0.114, "b": 0.124, "c": 0.117}}}, "ground_state": {"method": "r²SCAN+rVV10", "program": "dft", "energy_above_hull_meV_per_atom": 1, "magnetic_order": "none"}, "notes_on_the_results": {"notes": ["The zone's boundary is listed only where a wave doubles the cell. The softest mode there has 48% of its kinetic energy on Bi and 44% on Te, and moves the atoms mostly along c. Bi moves furthest."]}, "run_times": {"this_property": ["r²SCAN+rVV10 single point, 56 runs: from 17 s (12 atoms, 128 k-points) to 4.5 min (24 atoms, 64 k-points) on 16 vCPUs, summing to 57 min.", "r²SCAN DFPT permittivity and Born charges with their ground state (12 atoms, 81 k-points, 672-point k-mesh for the density and further k-points of its own for the field's response): 4.3 min on 16 vCPUs (AMD EPYC).", "phonopy, phonon spectrum and thermal properties from given force constants (12 atoms): 3 s on 4 vCPUs (AMD EPYC).", "phonopy, phonon density of states from given force constants (12 atoms): 2 s on 4 vCPUs (AMD EPYC).", "phonopy, phonon dispersion from given force constants (12 atoms): 1 s on 4 vCPUs (AMD EPYC).", "Together these used 16 vCPU-hours."]}}